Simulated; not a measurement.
{"formula": "C8H6Cu2I2N2", "space_group": "P2_1/c", "property": "effective masses", "method": {"name": "r²SCAN+rVV10 without spin–orbit coupling or phonons, as the bare bands' conductivity masses, averaged over each edge's carriers at 300 K", "program": "The DFT code and BoltzTraP2 26.3.1"}, "notes": ["The layers lie in the ab plane.", "A carrier's mass is the harmonic mean over directions.", "The distance to the next band is the least at one k-point, among the states within 0.1 eV of the edge.", "A density-of-states mass gives the effective density of states at 300 K, and can lie under the conductivity mass where a band isn't parabolic.", "Spin–orbit coupling on its heavy atoms can change the masses markedly.", "Spin–orbit coupling splits a degenerate valence top, and can make the holes' density-of-states mass lighter.", "Values are capped at 50 mₑ. A heavier mass is only rough, and the interpolation's noise can make it far too light.", "Coordinates of k are in the reciprocal axes of the conventional cell.", "The remaining notes are on the crystal's structure and ground state.", "r²SCAN binds monovalent Cu in halides too weakly against divalent Cu and the metal, by 0.3 to 0.5 eV for each Cu atom in our tests against measurement. So it makes the real CuCl, CuBr and CuI unstable, and halides with less Cu too stable.", "r²SCAN+rVV10 puts Cu's and Ag's filled d levels too high, so such a compound's gap is typically 0.6 to 1.1 eV too narrow, and can close."], "caution": "Some of these results are doubtful; see the notes after them.", "values": {"electron_mass_mₑ": 15, "electron_masses_by_direction_mₑ": {"at 15° from a": 7.7, "at 15° from the normal to the ab plane": 23, "along b": 32}, "electron_mass_within_layers_mₑ": 13, "electron_density_of_states_mass_mₑ": 7.1, "effective_density_of_conduction_states_at_300_K_per_cm3": 4.7e+20, "conduction_bottom_at": "Γ", "distance_to_the_next_conduction_band_eV": 0.0, "hole_mass_mₑ": 5.6, "hole_masses_by_direction_mₑ": {"along a": 1.9, "normal to the ab plane": "over 50", "along b": "over 50"}, "hole_mass_within_layers_mₑ": 3.8, "hole_density_of_states_mass_mₑ": 6.7, "effective_density_of_valence_states_at_300_K_per_cm3": 4.4e+20, "valence_top_at": "zone-boundary point k = (0, 0.5, 0.5)", "distance_to_the_next_valence_band_eV": 0.0}, "structure": {"cell": {"a": 4.294, "b": 17.398, "c": 14.186, "beta": 104.03}, "sites": [["Cu", "4e", 0.1527, 0.0591, 0.3108], ["Cu", "4e", 0.2366, 0.6724, 0.2539], ["C", "4e", 0.0079, 0.1717, 0.7948], ["C", "4e", 0.0392, 0.0914, 0.7796], ["C", "4e", 0.228, 0.2084, 0.8711], ["C", "4e", 0.2928, 0.051, 0.8408], ["C", "4e", 0.4023, 0.5962, 0.8489], ["C", "4e", 0.43, 0.6753, 0.8347], ["C", "4e", 0.4707, 0.1673, 0.9304], ["C", "4e", 0.5039, 0.0881, 0.915], ["N", "4e", 0.1732, 0.5538, 0.7934], ["N", "4e", 0.2317, 0.7135, 0.7642], ["H", "4e", 0.2024, 0.2304, 0.381], ["H", "4e", 0.3201, 0.5096, 0.3271], ["H", "4e", 0.3003, 0.5564, 0.5385], ["H", "4e", 0.3584, 0.696, 0.5115], ["H", "4e", 0.3776, 0.2076, 0.618], ["H", "4e", 0.4239, 0.0672, 0.5939], ["I", "4e", 0.1761, 0.1294, 0.1468], ["I", "4e", 0.2376, 0.6036, 0.0863]], "relaxed_in": "r²SCAN+rVV10", "starting_structure": "a measured one from the Crystallography Open Database"}, "ground_state": {"method": "r²SCAN+rVV10", "program": "dft", "energy_above_hull_meV_per_atom": 208, "magnetic_order": "none"}, "notes_on_the_results": {"notes": ["The valence band comes within 0.02 eV of its top at Γ too.", "Holes, whose edge lies at the zone-boundary point k = (0, 0.5, 0.5): 1.89 mₑ along a, 160 normal to the ab plane and 290 along b, with a harmonic mean of 5.55. Within the layers the mass runs from 1.89 mₑ along a to 290 along b, with a harmonic mean of 3.75, or 3.63 with the heavier counted as 50. Their band comes within 0.02 eV of that edge at Γ, where the gap counts as direct. Their density-of-states mass, with all bands and valleys, is 6.73 mₑ. Two bands meet at the edge, to within 5 meV.", "The gap of these bands, 0.90 eV, is well under HSE06's with spin–orbit coupling, 1.68, so their edges may be other states than the real ones, or have other shapes."], "on_the_method": {"known_error": "We have no test on bands as narrow as its electrons' and holes', whose masses depend strongly on the functional, and whose real carriers often hop as small polarons."}}, "run_times": {"this_property": ["r²SCAN+rVV10 single point with band energies, 4 runs (80 atoms, 24 k-points): from 72 s (bands at 24 k-points) to 6.7 min (bands at 320 k-points) on 16 vCPUs (Intel Xeon), summing to 16 min.", "BoltzTraP2, band interpolation and Boltzmann transport (80 atoms, 20 bands, 83 irreducible k-points): 3 s on 4 vCPUs (Intel Xeon).", "Together these used 4.1 vCPU-hours."]}}